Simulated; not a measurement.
{"formula": "Ac2MnSbS6", "space_group": "P2_1/c", "property": "orbital make-up of the electronic states", "method": {"name": "r²SCAN, with Löwdin's projections of the states", "program": "our DFT code", "known_error": "In our tests on 61 crystals, our DFT code and VASP agreed within 0.05 eV on a centre and 1 point on a share nine times in ten, but another choice of orbitals often changes a share by 10 to 60% of itself, and typically moves a centre by 0.1 eV, or by 0.3 for an early metal's d and 0.7 for a metal's p."}, "notes": ["Our DFT code projects the states on free atoms' orbitals, made orthogonal by Löwdin's method, and our own script averages over energy, so counts and shares are approximate.", "A shell's centre is the mean energy of the middle 80% of its filled states, over all its element's atoms, and its marks are the means around their 10% and 90% points. Its count includes its share of the bonds, so a formally empty shell has one too.", "Energies are from the Fermi level, and states are counted down to −12 eV, or −17 for Ac 6d, Sb 5s, Sb 5p and S 3p. A shell may have gaps between its marks, so its centre is a mean and needn't be a level. Weight in a distant band can pull a mark far out, and the centre too.", "Densities of states are of both spins, and are converged to about 5%, except beside narrow peaks and in dips. Those at the Fermi level are averaged over about 0.1 eV, so beside a steep edge they take in its tail.", "The rest of the states lies in shells that aren't named, such as most elements' outer s, or in no orbital, as between the atoms. Most metals' empty p shells aren't projected on, so their neighbours' counts and shares take in part of that weight.", "The d shell of Ac is wide enough to take in part of the neighbours' states, so its weight in the filled states and at the Fermi level can be too high.", "The f shell of Ac is empty in the free atom, so its count is mixed in from other states, and its weight in the filled states and at the Fermi level depends much on the projection.", "These states are calculated without spin–orbit coupling, which would split Sb 5p.", "The remaining notes are on the crystal's structure and ground state.", "Without a U, r²SCAN can turn an insulating sulfide or selenide with moments into a metal, as r²SCAN did GaV₄S₈ in our tests, though most such metals had no gap in HSE06 either.", "r²SCAN can give a metal moments that are too large, or that the real one lacks, and can choose the wrong order."], "values": {"filled_shells": {"Mn 3d": {"electrons_per_atom": 5.3, "centre_eV": -3.02, "lower_mark_eV": -4.3, "upper_mark_eV": -1.0}, "Ac 6d": {"electrons_per_atom": 1.7, "centre_eV": null, "lower_mark_eV": null, "upper_mark_eV": -1.6}, "Ac 5f": {"electrons_per_atom": 0.4, "centre_eV": -2.56, "lower_mark_eV": -5.7, "upper_mark_eV": -1.1}, "Sb 5s": {"electrons_per_atom": 1.7, "centre_eV": -8.6, "lower_mark_eV": -13.7, "upper_mark_eV": -0.7}, "Sb 5p": {"electrons_per_atom": 2.3, "centre_eV": null, "lower_mark_eV": null, "upper_mark_eV": -2.4}, "S 3p": {"electrons_per_atom": 4.7, "centre_eV": -2.69, "lower_mark_eV": -5.1, "upper_mark_eV": -1.1}}, "states_at_the_fermi_level_per_eV_per_atom": 0.12, "mean_states_per_eV_per_atom_in_ranges_from_the_fermi_level": {"−1.5 to 0 eV": 0.47, "−0.3 to 0 eV": 0.26, "0 to 0.3 eV": 0.1, "0 to 1.5 eV": 0.068}, "shares_at_the_fermi_level_percent": {"S 3p": 62, "Sb 5s": 14, "Mn 3d": 12, "Ac 6d": 3, "Ac 5f": 2, "Sb 5p": 1, "the rest": 5}, "states_at_the_fermi_level_per_eV_per_atom_of_its_element": {"Mn 3d": 0.15, "Ac 6d": 0.021, "Ac 5f": 0.013, "Sb 5s": 0.17, "Sb 5p": 0.012, "S 3p": 0.13}}, "structure": {"cell": {"a": 6.715, "b": 7.358, "c": 11.799, "beta": 124.31}, "sites": [["Mn", "2a", 0, 0, 0], ["Ac", "4e", 0.2183, 0.0923, 0.7493], ["Sb", "2d", 0.5, 0, 0.5], ["S", "4e", 0.1295, 0.1947, 0.4499], ["S", "4e", 0.2593, 0.6857, 0.4518], ["S", "4e", 0.3427, 0.0184, 0.2419]], "relaxed_in": "r²SCAN", "starting_structure": "a calculated one from the Alexandria database"}, "ground_state": {"method": "r²SCAN", "program": "our DFT code", "energy_above_hull_meV_per_atom": 14, "magnetic_order": "ferromagnetic"}, "notes_on_the_results": {"notes": ["Part of Ac 6d lies far down, among the s bands, which pull its lower mark down to −12.7 eV, and can pull its centre too, which comes out at −4.74 eV, so neither is given as a value.", "Part of Sb 5p lies far down, among the s bands, which pull its lower mark down to −12.8 eV, and can pull its centre too, which comes out at −5.88 eV, so neither is given as a value.", "Within 1.5 eV of the Fermi level the density of states, per eV and atom and averaged over about 0.1 eV, is highest (1.16) at −1.40 eV. Within 1.5 eV of the Fermi level it is lowest (0.005) at +1.35 eV."]}, "run_times": {"this_property": ["Our DFT code, r²SCAN single point with density of states (20 atoms, 120 k-points, 630-point k-mesh for the density of states, spin-polarised): 4.9 min on 16 vCPUs (Intel Xeon)."]}}